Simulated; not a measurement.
{"property": "hyperfine couplings of a paramagnetic defect, as ESR and ENDOR would see them", "host": "zinc-blende InP", "formula": "InP", "defect": "a vacancy of In next to an interstitial H", "symbol": "v_In–H_i", "charge": -1, "spin_S": "1/2", "method": "Every coupling is calculated by DFT, and not measured, in the plane-wave PAW program VASP 6.6.1 (a patched build), with the tensors as in Szász, Hornos, Marsman and Gali (Phys. Rev. B 88, 075202). Each is under its method's name: the screened hybrid HSE06; DD-PBE0, an unscreened hybrid with a share of 1/ε∞ = 0.103 of exact exchange (with ε∞ from r²SCAN in our DFT code); the meta-GGA r²SCAN; or the GGA PBEsol. With less exact exchange a trapped carrier tends to spread further. The cell has 216 sites, on r²SCAN's lattice from our DFT code, with one mean-value k-point, a cutoff of 400 eV and the PAW files H, In and P_GW. The starting structure and the spin came from an earlier search over sites, shapes and spins, in r²SCAN and HSE06 in our DFT code. HSE06 relaxed it at that spin, aiming at forces under 0.05 eV/Å. Each method was then made self-consistent at that one structure and spin, from HSE06's orbitals. To show the one k-point's error, which is probably smaller in the hybrids, PBEsol was also run on a 2×2×2 Monkhorst–Pack mesh. It leaves out the frozen core's polarisation at In and P. No quadrupole coupling is given for In, as the field gradient there depends too much on the PAW file or on spin–orbit coupling. The calculation is scalar-relativistic, with no spin–orbit coupling, and so has no g shift and no orbital term. It has no vibrations either. Nuclear spins, moments and abundances are from EasySpin's table, after Stone (IAEA INDC(NDS)-0658 and 0650).", "lab_check": "For nuclei other than transition-metal guests' own, the method passed its check against 73 measured couplings of 45 centres: HSE06's median error in a coupling's size was 7%, with 65 within 30%. DD-PBE0's was 7%, r²SCAN's 10% and PBEsol's 19%. HSE06's median error in 16 measured quadrupole couplings' sizes was 8%, and 58 of 71 centres had the point group of their source's model. Signs weren't checked, and many of the measured values were read from abstracts or from others' tables. Another 8 measured centres have no finished calculation.", "known_error": "In tests in HSE06 on a few centres, the largest coupling of the atom with the most spin changed by up to 7% in a cell twice as large (5 centres, in SiC, AlN, Si₃N₄ and HfO₂), by up to 3% with a higher cutoff and finer grids (9 centres), and by under 1% when relaxed further (10). In the first two of those tests, weaker couplings changed by up to 11% and 6%. All of those were at the Γ point. For five more centres in smaller cells of InGaZnO₄, In₂O₃ and ZnO, three of them at a mean-value point, the higher cutoff and finer grids changed none by over 4%. In narrower gaps the spin reaches further, and the errors are larger: for Se⁺ in Si, in PBEsol, 512 sites on a mesh changed the nearest Si's coupling by about 20%, and a weaker one by over a factor of two. Each PAW file was tested on a few small radicals or free ions, against all-electron X2C in PySCF in the same functional, with the coupling's operator by our own code. Each isotope below has VASP's error in a for the worst test with s-like spin, and for the worst with pure p or d spin, whose a comes from polarisation alone, where there was such a test. Those errors are percentages of the all-electron HSE06 value, and a positive one lies on the side away from zero. With p or d spin, much of r²SCAN's and PBEsol's difference from HSE06 in a is this error in the core's treatment, so b and the atoms' spins compare the functionals more fairly. The field gradients weren't tested in that way. Quadrupole couplings of B, Zn, Ga, Ge and In may be somewhat off. Searching 61 defects again, with three times the random moves, found a lower state at 7 of their 183 stable charges (4%).", "definitions": "Couplings are for H = S·A·I, with the state's whole spin S, and include the sign of the isotope's magnetic moment. The isotropic part a is the contact term. The axial part b is half of the dipolar principal value of largest size, so an axial tensor has a + 2b along its axis and a − b across it. At g = 2, 28.0 MHz splits a line by 1 mT. Vzz is the electric field gradient's principal value of largest size, and η is |Vxx − Vyy|/|Vzz|. In the methods other than HSE06, b and Vzz are from the principal values whose axes lie nearest to HSE06's. An atom's spin is the net spin, in electrons, of all the space that is nearer to it than to any other atom, so a vacancy's is shared among its neighbours. The parts by angular momentum are those within its PAW sphere, which misses much of a diffuse orbital and can take in some of a neighbour's. Places are in Å from the defect's middle. They and the axes are in the Cartesian frame of the primitive cell below. A small v is a vacancy.", "structure_in_HSE06": {"in_words": "One H lies between the sites, with 1 P at 1.42 Å. A 4-fold site of In is empty, 1.31 Å from the H.", "atoms_as_element_x_y_z_spin": ["H 0.38 0.39 0.36 0.01", "P 1.19 1.19 1.21 0.00", "P -1.71 0.91 -1.64 0.02", "P 0.92 -1.72 -1.64 0.02", "P -1.95 -1.96 1.19 0.74", "In 2.59 2.59 -0.41 0.00", "In -0.43 2.61 2.60 0.00", "In 2.61 -0.43 2.60 0.00"]}, "spin_on_all_atoms_by_element": {"HSE06": {"H": 0.01, "In": 0.04, "P": 0.95}, "DD-PBE0": {"H": 0.01, "In": 0.04, "P": 0.94}, "r²SCAN": {"H": 0.01, "In": 0.03, "P": 0.96}, "PBEsol": {"H": 0.01, "In": 0.06, "P": 0.93}, "PBEsol on the mesh": {"H": 0.01, "In": 0.07, "P": 0.92}}, "isotopes": {"¹H": {"I": "1/2", "γ/2π_MHz/T": 42.577, "natural_abundance_percent": 99.9885, "tests_on_radicals": {"with s-like spin": {"all_electron_a_in_HSE06_MHz": 1440, "VASP's_error_percent": {"HSE06": 0, "r²SCAN": 1, "PBEsol": 0}}}}, "³¹P": {"I": "1/2", "γ/2π_MHz/T": 17.251, "natural_abundance_percent": 100.0, "tests_on_radicals": {"with s-like spin": {"all_electron_a_in_HSE06_MHz": 1159, "VASP's_error_percent": {"HSE06": 2, "r²SCAN": -4, "PBEsol": 3}}, "with pure p spin": {"all_electron_a_in_HSE06_MHz": 131, "VASP's_error_percent": {"HSE06": 14, "r²SCAN": -21, "PBEsol": 31}}, "VASP's_error_in_b_in_HSE06_percent": -1}}, "¹¹⁵In": {"I": "9/2", "γ/2π_MHz/T": 9.386, "Q_barn": 0.77, "natural_abundance_percent": 95.71, "tests_on_radicals": {"with s-like spin": {"all_electron_a_in_HSE06_MHz": 3007, "VASP's_error_percent": {"HSE06": -1, "r²SCAN": 1, "PBEsol": 4}}, "with pure p spin": {"all_electron_a_in_HSE06_MHz": -489, "VASP's_error_percent": {"HSE06": 8, "r²SCAN": 53, "PBEsol": 2}}, "VASP's_error_in_b_in_HSE06_percent": 2}}}, "about_the_shells": "No symmetry was imposed on the runs. The approximate point group has those of the crystal's operations that keep the nearby atoms within 0.07 Å (0.2 Å in a flexible network, if its bonds match), and the main spins and their couplings within 15%, in HSE06 or on a mesh if one was run. Spins and tensors are averaged over it, since the supercell and its k-point often have less symmetry than the defect. Where they split like nuclei by more than that, the group found is too low. A shell is the nuclei of one element that lie about as far from the defect's middle and whose principal values match within about 5% of the largest, by symmetry or by chance. Its values are their mean, and its place, neighbours and axis are those of one of them. Only the defect's own atoms, those with the most spin and the most strongly coupled are given, and none that lies nearly as close to the defect's image in the next cell. The values are for one frozen structure, whose spin can be gathered on fewer atoms than ESR finds. A real centre that hops or tunnels between like distortions shows their average, and one on another of the host's sites may differ.", "approximate_point_group": "Cs", "shells": [{"nucleus": "¹H", "count": 1, "role": "the defect's own", "place_Å": "0.38 0.39 0.36", "from_the_nearest_atom_with_the_most_spin_Å": 3.41, "neighbours": "1 P at 1.42 Å", "spin_on_each_atom": {"HSE06": 0.013, "DD-PBE0": 0.012, "r²SCAN": 0.011, "PBEsol": 0.011, "PBEsol on the mesh": 0.011}, "isotropic_a_MHz": {"HSE06": 0.8, "DD-PBE0": 0.61, "r²SCAN": 0.99, "PBEsol": 0.3, "PBEsol on the mesh": 0.14}, "axial_b_MHz": {"HSE06": 2.01, "DD-PBE0": 1.78, "r²SCAN": 1.82, "PBEsol": 1.42, "PBEsol on the mesh": 1.47}, "principal_values_in_HSE06_MHz": [4.82, -1.36, -1.08], "axis_of_b_in_HSE06": "0.70 0.70 -0.18"}, {"nucleus": "³¹P", "count": 1, "role": "the one with the most spin in HSE06", "place_Å": "-1.95 -1.96 1.19", "neighbours": "3 In at 2.56 Å", "spin_on_each_atom": {"HSE06": 0.745, "DD-PBE0": 0.674, "r²SCAN": 0.695, "PBEsol": 0.55, "PBEsol on the mesh": 0.564}, "spin_in_its_sphere_in_HSE06": {"s": 0.02, "p": 0.372, "d": -0.001}, "isotropic_a_MHz": {"HSE06": 261, "DD-PBE0": 206, "r²SCAN": 351, "PBEsol": 205, "PBEsol on the mesh": 210}, "axial_b_MHz": {"HSE06": 238, "DD-PBE0": 218, "r²SCAN": 221, "PBEsol": 177, "PBEsol on the mesh": 181}, "principal_values_in_HSE06_MHz": [738, 23.1, 22.4], "axis_of_b_in_HSE06": "-0.57 -0.57 0.59"}, {"nucleus": "¹¹⁵In", "count": 2, "place_Å": "-0.34 -3.37 2.58", "from_the_nearest_atom_with_the_most_spin_Å": 2.56, "neighbours": "4 P at 2.54 to 2.57 Å", "spin_on_each_atom": {"HSE06": 0.004, "DD-PBE0": 0.005, "r²SCAN": 0.002, "PBEsol": 0.007, "PBEsol on the mesh": 0.008}, "spin_in_its_sphere_in_HSE06": {"s": -0.004, "p": -0.004, "d": 0.01}, "isotropic_a_MHz": {"HSE06": -100, "DD-PBE0": -88.6, "r²SCAN": -87.7, "PBEsol": -67.5, "PBEsol on the mesh": -69.0}, "axial_b_MHz": {"HSE06": -2.66, "DD-PBE0": -2.28, "r²SCAN": -2.06, "PBEsol": -1.66, "PBEsol on the mesh": -1.71}, "principal_values_in_HSE06_MHz": [-105, -99.9, -95.0]}, {"nucleus": "¹¹⁵In", "count": 1, "place_Å": "-3.35 -3.36 -0.43", "from_the_nearest_atom_with_the_most_spin_Å": 2.56, "neighbours": "4 P at 2.55 to 2.57 Å", "spin_on_each_atom": {"HSE06": 0.001, "DD-PBE0": 0.002, "r²SCAN": -0.001, "PBEsol": 0.004, "PBEsol on the mesh": 0.004}, "spin_in_its_sphere_in_HSE06": {"s": -0.004, "p": -0.007, "d": 0.009}, "isotropic_a_MHz": {"HSE06": -102, "DD-PBE0": -91.3, "r²SCAN": -88.4, "PBEsol": -72.6, "PBEsol on the mesh": -73.0}, "axial_b_MHz": {"HSE06": -1.54, "DD-PBE0": -1.52, "r²SCAN": -1.57, "PBEsol": -1.37, "PBEsol on the mesh": -1.33}, "principal_values_in_HSE06_MHz": [-105, -101, -100], "axis_of_b_in_HSE06": "-0.42 -0.42 0.80"}, {"nucleus": "³¹P", "count": 2, "place_Å": "0.92 -1.72 -1.64", "from_the_nearest_atom_with_the_most_spin_Å": 4.04, "neighbours": "3 In at 2.51 to 2.53 Å", "spin_on_each_atom": {"HSE06": 0.021, "DD-PBE0": 0.028, "r²SCAN": 0.028, "PBEsol": 0.037, "PBEsol on the mesh": 0.037}, "spin_in_its_sphere_in_HSE06": {"s": 0.003, "p": 0.01}, "isotropic_a_MHz": {"HSE06": 56.9, "DD-PBE0": 58.5, "r²SCAN": 68.1, "PBEsol": 60.8, "PBEsol on the mesh": 63.1}, "axial_b_MHz": {"HSE06": 6.45, "DD-PBE0": 8.8, "r²SCAN": 8.55, "PBEsol": 11.4, "PBEsol on the mesh": 11.4}, "principal_values_in_HSE06_MHz": [69.8, 50.7, 50.2], "axis_of_b_in_HSE06": "-0.67 0.22 0.71"}, {"nucleus": "³¹P", "count": 2, "place_Å": "-1.86 -4.82 4.07", "from_the_nearest_atom_with_the_most_spin_Å": 4.06, "neighbours": "4 In at 2.56 to 2.57 Å", "spin_on_each_atom": {"HSE06": 0.042, "DD-PBE0": 0.046, "r²SCAN": 0.046, "PBEsol": 0.048, "PBEsol on the mesh": 0.047}, "spin_in_its_sphere_in_HSE06": {"s": 0.002, "p": 0.024}, "isotropic_a_MHz": {"HSE06": 33.2, "DD-PBE0": 28.1, "r²SCAN": 39.6, "PBEsol": 29.2, "PBEsol on the mesh": 30.9}, "axial_b_MHz": {"HSE06": 15.9, "DD-PBE0": 17.2, "r²SCAN": 16.9, "PBEsol": 17.4, "PBEsol on the mesh": 17.3}, "principal_values_in_HSE06_MHz": [65.0, 17.7, 17.1], "axis_of_b_in_HSE06": "0.34 0.67 -0.66"}, {"nucleus": "³¹P", "count": 1, "place_Å": "-4.81 -4.82 1.11", "from_the_nearest_atom_with_the_most_spin_Å": 4.05, "neighbours": "4 In at 2.56 to 2.57 Å", "spin_on_each_atom": {"HSE06": 0.039, "DD-PBE0": 0.043, "r²SCAN": 0.042, "PBEsol": 0.045, "PBEsol on the mesh": 0.044}, "spin_in_its_sphere_in_HSE06": {"s": 0.002, "p": 0.022}, "isotropic_a_MHz": {"HSE06": 29.9, "DD-PBE0": 25.0, "r²SCAN": 35.4, "PBEsol": 26.1, "PBEsol on the mesh": 27.8}, "axial_b_MHz": {"HSE06": 14.9, "DD-PBE0": 16.2, "r²SCAN": 15.7, "PBEsol": 16.6, "PBEsol on the mesh": 16.0}, "principal_values_in_HSE06_MHz": [59.6, 15.4, 14.7], "axis_of_b_in_HSE06": "0.67 0.67 -0.33"}, {"nucleus": "¹¹⁵In", "count": 2, "place_Å": "2.46 -0.48 -3.22", "from_the_nearest_atom_with_the_most_spin_Å": 6.41, "neighbours": "4 P at 2.53 to 2.59 Å", "spin_on_each_atom": {"HSE06": 0.006, "DD-PBE0": 0.007, "r²SCAN": 0.007, "PBEsol": 0.009, "PBEsol on the mesh": 0.009}, "spin_in_its_sphere_in_HSE06": {"s": 0.002, "p": 0.005, "d": 0.001}, "isotropic_a_MHz": {"HSE06": 31.6, "DD-PBE0": 31.2, "r²SCAN": 34.2, "PBEsol": 30.3, "PBEsol on the mesh": 37.8}, "axial_b_MHz": {"HSE06": 3.39, "DD-PBE0": 4.15, "r²SCAN": 4.28, "PBEsol": 5.0, "PBEsol on the mesh": 4.87}, "principal_values_in_HSE06_MHz": [38.4, 28.4, 28.1], "axis_of_b_in_HSE06": "0.54 0.66 -0.53"}], "agreement_between_methods": {"about": "Each is against HSE06. The overlap is 1 − Σ|s − s′|/Σ(|s| + |s′|) over all atoms, and is 1 where their spins are the same. The counts and the mean are over the shells above that have a principal value of 5 MHz or more in HSE06, and the mean is of the changes' sizes, in the principal value whose axis lies nearest to that of HSE06's largest.", "DD-PBE0": {"overlap_of_the_atoms'_spins": 0.93, "shells_with_the_same_sign_of_a": "7 of 7", "same_strongest_shell": true, "mean_change_in_the_largest_principal_value_percent": 8}, "r²SCAN": {"overlap_of_the_atoms'_spins": 0.94, "shells_with_the_same_sign_of_a": "7 of 7", "same_strongest_shell": true, "mean_change_in_the_largest_principal_value_percent": 13}, "PBEsol": {"overlap_of_the_atoms'_spins": 0.81, "shells_with_the_same_sign_of_a": "7 of 7", "same_strongest_shell": true, "mean_change_in_the_largest_principal_value_percent": 16}}, "host_crystal": {"space_group": "F-43m", "primitive_cell_Å": ["2.9534 -2.9534 0.0000", "-2.9534 0.0000 -2.9533", "2.9534 2.9534 0.0000"], "supercell_matrix": [[-3, -6, -3], [-3, 0, 3], [-3, 0, -3]], "nearest_image_Å": 17.7}, "run_times": ["a rough start in PBEsol or PBEsol+U, an HSE06 relaxation, and the couplings in HSE06 and then in the three other methods, and in PBEsol on a mesh, in VASP (216 atoms): 12,407 s on 32 vCPUs (AMD EPYC)."]}